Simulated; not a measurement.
{"formula": "Al3Si", "space_group": "Pm-3m", "property": "Bader charges", "method": {"name": "r²SCAN, with Bader's analysis of the density", "program": "our DFT code", "known_error": "In our tests on over 100 crystals, our DFT code's and VASP's mean charges of an element differed by 0.01 e in the median, and by about 0.3 e at most, in perchlorates, where our DFT code's match a calculation with all the electrons."}, "notes": ["A Bader charge is not an oxidation state: in a salt it's usually smaller, and in an alloy it also counts how the atoms share the space.", "Our own script averages the atoms' charges, and gives any maximum of the density on a bond between two like atoms of a non-metal or metalloid to those atoms.", "Electrons between the atoms, as in an electride, count as an atom's unless the density has a maximum there."], "structure": {"cell": {"a": 3.943}, "sites": [["Al", "3c", 0, 0.5, 0.5], ["Si", "1a", 0, 0, 0]], "relaxed_in": "r²SCAN", "starting_structure": "a calculated one from the Alexandria database"}, "values": {"mean_charges_e": {"Al": 0.56, "Si": -1.68}, "mean_basin_volumes_Å3": {"Al": 12.7, "Si": 23.1}}, "ground_state": {"method": "r²SCAN", "program": "our DFT code", "energy_above_hull_meV_per_atom": 155, "magnetic_order": "none"}, "run_times": {"this_property": ["Our DFT code, r²SCAN single point with Bader charges (4 atoms, 3,456 k-points): 6 s on 4 vCPUs (AMD EPYC)."]}}